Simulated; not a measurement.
{"formula": "Bi4O3(BO3)2", "space_group": "P2_1/c", "property": "the electronic and static permittivities, Born charges and optical vibrations at Γ", "method": {"name": "the dielectric response, starting from the crystal as relaxed in PBE", "program": "our DFT code", "run_in": "PBE", "as_run": ["Our DFT code calculated the response to a field and the vibrations at Γ by perturbation theory in PBE, for the relaxed crystal."], "by_quantity": ["birefringence: PBE, of the electrons alone, at long wavelengths; in size", "refractive index: PBE, of the electrons alone, at long wavelengths"], "in_general": "Perturbation theory gives the electronic permittivity and, except in most magnets, the Born charges. Where it can't take the ground state's functional, another stands in. Harmonic vibrations give the ions' part. Against measurements, r²SCAN's electronic permittivity was typically 5% off (HSE06's 2%), at worst 31% high or 66% low, and the top frequency 3%. Across 120 crystals, r²SCAN's static permittivity was typically 4% off below 20, and 21% above. Our DFT code gives the electrons' response and force constants. A repeat uses VASP. Our own scripts take slopes where runs give only forces or Berry phases, impose symmetry and sum rules, find the modes, and apply Gonze and Lee's formulas."}, "notes": ["Our DFT code calculated the response to a field and the vibrations at Γ by perturbation theory in PBE, for the relaxed crystal."], "values": {"electronic_permittivity": 5.42, "static_permittivity": 53.5, "refractive_index": 2.328, "birefringence": 0.053, "lowest_optical_vibration_at_Γ_in_cm⁻¹": 34, "highest_vibration_at_Γ_without_the_longitudinal_shift_in_cm⁻¹": 1275, "highest_vibration_at_Γ_with_the_longitudinal_shift_in_cm⁻¹": 1280}, "structure": {"cell": {"a": 11.302, "b": 6.683, "c": 11.231, "beta": 90.34}, "sites": [["Bi", "4e", 0.0021, 0.0793, 0.1583], ["Bi", "4e", 0.1556, 0.5641, 0.0207], ["Bi", "4e", 0.3034, 0.0507, 0.9895], ["Bi", "4e", 0.4924, 0.0161, 0.3479], ["B", "4e", 0.2516, 0.2365, 0.7657], ["B", "4e", 0.2765, 0.7427, 0.2449], ["O", "4e", 0.0013, 0.598, 0.8923], ["O", "4e", 0.1145, 0.6012, 0.5054], ["O", "4e", 0.1618, 0.6777, 0.2207], ["O", "4e", 0.1778, 0.2282, 0.8656], ["O", "4e", 0.2104, 0.1878, 0.1587], ["O", "4e", 0.3131, 0.7136, 0.8596], ["O", "4e", 0.3535, 0.7417, 0.6483], ["O", "4e", 0.3654, 0.167, 0.7826], ["O", "4e", 0.4208, 0.1568, 0.5126]], "relaxed_in": "PBE", "starting_structure": "a measured one from the Crystallography Open Database"}, "notes_on_the_results": {"notes": ["Electronic permittivity ε∞, with the ions held: 5.27 along b, and from 5.48 to 5.52 in the plane of a and c, with a mean of 5.42. Well below the gap and above the vibrations, the mean gives a refractive index of 2.328, and the birefringence is 0.053.", "Born charges in e, as means over directions, with their range over an element's sites: Bi +4.34 to +4.68, B +2.16 to +2.21, O −2.69 to −2.29.", "Static permittivity, with the ions free and the cell held: 99.2 along b, and from 21.1 to 40.1 in the plane of a and c, with a mean of 53.5. Of the 48.1 that the ions add to the mean, 10.2 comes from the vibration at 37 cm⁻¹ (kinetic energy 82% Bi and 17% O), 9.08 from that at 51 cm⁻¹ (78% Bi and 19% O) and 4.29 from that at 41 cm⁻¹ (86% Bi and 13% O). The polar vibrations' mean frequency, weighted by what each adds and taken over inverse squares, is 55 cm⁻¹.", "Optical vibrations at Γ, without the longitudinal shift, run from 34 to 1275 cm⁻¹, and number 177. The lowest one's kinetic energy is 92% Bi, and the highest one's 74% B and 26% O. With the field that a long polar wave brings, the highest frequency in any direction is 1280 cm⁻¹."]}, "run_times": {"this_calculation": ["Our DFT code, PBE DFPT Γ-point phonons, permittivity and Born charges with their ground state (60 atoms, 16 k-points, 96-point k-mesh for the field's response in a reduced basis): 1.7 h on 16 vCPUs (AMD EPYC)."]}}